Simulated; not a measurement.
{"formula": "CeSnCl6", "space_group": "P-31c", "property": "Bader charges", "method": {"name": "r²SCAN+rVV10, with Bader's analysis of the density", "program": "our DFT code", "known_error": "In our tests on over 100 crystals, our DFT code's and VASP's mean charges of an element differed by 0.01 e in the median, and by about 0.3 e at most, in perchlorates, where our DFT code's match a calculation with all the electrons."}, "notes": ["A Bader charge is not an oxidation state: in a salt it's usually smaller, and in an alloy it also counts how the atoms share the space.", "Our own script averages the atoms' charges, and gives any maximum of the density on a bond between two like atoms of a non-metal or metalloid to those atoms.", "The values leave out spin–orbit coupling."], "caution": "The crystal's structure or ground state is in some doubt; see the notes after the results.", "values": {"mean_charges_e": {"Ce": 2.2, "Sn": 1.45, "Cl": -0.61}, "mean_basin_volumes_Å3": {"Ce": 17.9, "Sn": 20.6, "Cl": 32.1}}, "structure": {"cell": {"a": 6.558, "c": 12.457}, "sites": [["Ce", "2c", "1/3", "2/3", 0.25], ["Sn", "2b", 0, 0, 0], ["Cl", "12i", -0.0026, 0.3445, 0.1276]], "relaxed_in": "r²SCAN+rVV10", "starting_structure": "a calculated one, made by putting other elements into a structure from the Materials Project or the Crystallography Open Database and relaxing it with the learned potential PET-OMat"}, "ground_state": {"method": "r²SCAN+rVV10", "program": "our DFT code", "energy_above_hull_meV_per_atom": 115, "magnetic_order": "none"}, "notes_on_the_results": {"notes": ["The remaining notes are on the crystal's structure and ground state.", "In r²SCAN+rVV10, a gap as narrow as this crystal's is often half the real one, or less."]}, "run_times": {"this_property": ["Our DFT code, r²SCAN+rVV10 single point with Bader charges (16 atoms, 108 k-points): 83 s on 4 vCPUs (Intel Xeon)."]}}